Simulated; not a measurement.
{"series": "Loss of Me from MMe2(NH2) as a radical, in the gas", "what_changes": "the central atom, M", "about": "These values are gathered from the members' own records, and the series may have further members that aren't given here. A pair of members is compared in the methods that have both. The methods disagree on it if two put it in opposite orders, each by more than any stated margin, and it's otherwise too close to tell if one is within that margin. Signs are counted likewise. A percentage is null where the mean size is within the margin. Agreement between methods doesn't show that they're right.", "quantities": [{"quantity": "the reaction's enthalpy at 298 K, in kJ/mol", "methods_and_checks": ["Single points, in Gaussian bases, on PBE0-D3(BJ) structures, with shared vibrational and spin–orbit terms. CCSD(T) is in a triple-zeta basis, with MP2's correction to quadruple zeta. A member may never have been made. The check that follows covers only the members that are marked as within it. On 36 measured main-group bond enthalpies (nearly all to H, halogens or alkyls, and none of them to Ga or In), ωB97M-V is off by a mean of 10 kJ/mol (3.1%), and passes the marks that were set beforehand."], "members": [{"member": "BMe2(NH2)", "ωB97M-V": 441.6, "PBE0-D3(BJ)": 422.2, "r²SCAN-D4": 400.4, "ωB97M(2)": 439.6, "CCSD(T)": 431.0}, {"member": "AlMe2(NH2)", "ωB97M-V": 362.4, "PBE0-D3(BJ)": 336.4, "r²SCAN-D4": 323.8, "ωB97M(2)": 355.4, "CCSD(T)": 348.5}, {"member": "GaMe2(NH2)", "ωB97M-V": 322.6, "PBE0-D3(BJ)": 312.4, "r²SCAN-D4": 297.0, "ωB97M(2)": 325.9, "CCSD(T)": 324.4}, {"member": "InMe2(NH2)", "ωB97M-V": 272.8, "PBE0-D3(BJ)": 259.0, "r²SCAN-D4": 240.3, "ωB97M(2)": 272.6, "CCSD(T)": 267.9}], "agreement": {"margin": 4.0, "all methods": {"on_each_member's_sign": {"agree": 4, "disagree": 0}, "on_each_pair's_order": {"agree": 6, "disagree": 0}}, "PBE0-D3(BJ) against ωB97M-V": {"on_each_member's_sign": {"agree": 4, "disagree": 0}, "on_each_pair's_order": {"agree": 6, "disagree": 0}, "mean_difference": -17.4, "mean_absolute_difference_as_percent_of_the_mean_size": 5.0, "mean_absolute_difference_in_changes_between_members_as_percent_of_their_mean_size": 9.7}, "r²SCAN-D4 against ωB97M-V": {"on_each_member's_sign": {"agree": 4, "disagree": 0}, "on_each_pair's_order": {"agree": 6, "disagree": 0}, "mean_difference": -34.5, "mean_absolute_difference_as_percent_of_the_mean_size": 9.9, "mean_absolute_difference_in_changes_between_members_as_percent_of_their_mean_size": 9.7}, "ωB97M(2) against ωB97M-V": {"on_each_member's_sign": {"agree": 4, "disagree": 0}, "on_each_pair's_order": {"agree": 6, "disagree": 0}, "mean_difference": -1.48, "mean_absolute_difference_as_percent_of_the_mean_size": 0.9, "mean_absolute_difference_in_changes_between_members_as_percent_of_their_mean_size": 6.0}, "CCSD(T) against ωB97M-V": {"on_each_member's_sign": {"agree": 4, "disagree": 0}, "on_each_pair's_order": {"agree": 6, "disagree": 0}, "mean_difference": -6.9, "mean_absolute_difference_as_percent_of_the_mean_size": 2.2, "mean_absolute_difference_in_changes_between_members_as_percent_of_their_mean_size": 9.7}}}, {"quantity": "the length of the bond that breaks, in Å", "methods_and_checks": ["Relaxed in PBE0-D3(BJ), in the DFT code. On 33 measured gas-phase bond lengths, PBE0-D3(BJ) is off by a mean of 0.009 Å (0.5%), and passes the marks that were set beforehand."], "members": [{"member": "BMe2(NH2)", "PBE0-D3(BJ)": 1.577}, {"member": "AlMe2(NH2)", "PBE0-D3(BJ)": 1.953}, {"member": "GaMe2(NH2)", "PBE0-D3(BJ)": 1.954}, {"member": "InMe2(NH2)", "PBE0-D3(BJ)": 2.149}]}]}